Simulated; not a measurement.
{"formula": "Ba2Zn2Si", "space_group": "C2/m", "property": "magnetic ground state among collinear orders", "method": {"name": "r²SCAN", "program": "dft", "known_error": "On metals with no moment on V to Ni or in an f shell in our tests, it told rightly whether a magnet has a net moment or is an antiferromagnet in 4 of 7, gave moments to 7 of 18 that have no magnetic order, and made weak magnets' moments several times too large. Its competing phases and elements may have used any of our builds. Put on one zero, their energies agreed within 0.13 meV per atom in nine of ten, but about one magnetic run in fifty ended in another state."}, "caution": "Some of these results are doubtful; see the notes after them.", "structure": {"cell": {"a": 12.474, "b": 4.35, "c": 12.108, "beta": 111.84}, "sites": [["Ba", "4i", 0.0965, 0, 0.3975], ["Ba", "4i", 0.3049, 0, 0.8701], ["Zn", "4i", 0.0356, 0, 0.907], ["Zn", "4i", 0.3728, 0, 0.3555], ["Si", "4i", 0.4323, 0, 0.1781]], "relaxed_in": "r²SCAN", "starting_structure": "a calculated one from the Alexandria database"}, "values": {"magnetic_order": "ferromagnetic", "kind_of_order_is_decided_in_this_method": false, "net_moment_μB_per_formula_unit": 0.17, "magnetisation_T": 0.013, "spin_polarisation_at_fermi_level_percent": -13}, "ground_state": {"method": "r²SCAN", "program": "dft", "energy_above_hull_meV_per_atom": 49}, "notes_on_the_results": {"notes": ["The polarisation is averaged over about 0.1 eV, and is negative since it favours the minority spin.", "The magnetic order is undecided, since a rougher run with opposed spins, which are slight within the atomic spheres, ended near or below parallel spins and wasn't followed up. The values are for the lowest of the other states. The moment lies between the atoms. DFT often gives a metal weak moments that the real one lacks, so this one's may not be real.", "No state is clearly lower than this one, of those found from seven collinear starts. One rougher run, whose opposed spins are slight within the atomic spheres, ended 0.6 meV per magnetic atom above parallel spins, and isn't counted among the other states. The atoms that count as magnetic here are half of the Zn."]}}